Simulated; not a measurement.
{"formula": "AgBiS2", "space_group": "R-3m", "property": "Seebeck coefficient against doping and temperature", "of": {"carriers": "electrons"}, "method": {"name": "Boltzmann equation at a constant relaxation time, on r²SCAN's bands with spin–orbit coupling", "program": "The DFT code and BoltzTraP2 26.3.1", "known_error": "In our tests on 18 doped crystals with gaps under 1 eV in r²SCAN, it missed 76 measured coefficients by 24 μV/K in the median, and nine in ten by under 100."}, "notes": ["BoltzTraP2 interpolated the bands from 626 k-points that symmetry leaves distinct, and misses further points near the edges by about 1 meV.", "Each mass is that of one parabolic band with as many electrons and the same conductivity or Seebeck coefficient. Those are of the electrons alone, and count the undoped crystal's own among them.", "While one sign of carrier conducts, the coefficient depends on how the relaxation time changes with energy, and not on its length. The second set of values has scattering in proportion to the density of states, which in doped crystals missed measurements by more, nearly always falling short, and sometimes had the wrong sign.", "Doping only moves the Fermi level in the static crystal's bands, which is crude at 10²¹ per cm³. Phonon drag and polarons are left out, and whether the crystal can be so doped or so heated isn't calculated.", "The remaining notes are on the crystal's structure and ground state.", "A measured crystal that otherwise matches it is reported with a distortion to a lower symmetry, which the calculated one lacks.", "r²SCAN puts Cu's and Ag's filled d levels too high, so such a compound's gap is typically 0.6 to 1.1 eV too narrow, and can close.", "With spin–orbit coupling a gap in r²SCAN is usually too narrow, so it needn't be nearer the real one than the gap without."], "caution": "Some of these results are doubtful; see the notes after them.", "structure": {"cell": {"a": 4.027, "c": 19.01}, "sites": [["Ag", "3a", 0, 0, 0], ["Bi", "3b", 0, 0, 0.5], ["S", "6c", 0, 0, 0.2525]], "relaxed_in": "r²SCAN", "starting_structure": "a calculated one from the Materials Project"}, "values": {"net_doping_per_cm3": [1e+18, 1e+19, 1e+20, 1e+21], "seebeck_coefficient_microvolt_per_K": {"300 K": [-402, -224, -87, -34], "600 K": [5, -278, -147, -63], "900 K": [127, 24, -180, -95]}, "seebeck_coefficient_with_scattering_by_density_of_states_microvolt_per_K": {"300 K": [-300, -123, -50, -8], "600 K": [-266, -225, -86, -5], "900 K": [-148, -170, -119, -15]}, "seebeck_coefficient_by_axis_microvolt_per_K": {"a": {"300 K": [-405, -226, -88, -29], "600 K": [-81, -290, -146, -55], "900 K": [58, -39, -181, -84]}, "c": {"300 K": [-340, -157, -26, -92], "600 K": [549, 102, -189, -147], "900 K": [448, 428, -145, -193]}}, "conductivity_over_relaxation_time_1e18_per_ohm_m_s": {"300 K": [0.096, 0.9, 7.1, 33], "600 K": [0.32, 0.77, 6.2, 33], "900 K": [2.0, 2.0, 5.5, 33]}, "conductivity_over_relaxation_time_by_axis_1e18_per_ohm_m_s": {"a": {"300 K": [0.14, 1.3, 11, 45], "600 K": [0.41, 1.1, 9.1, 45], "900 K": [2.4, 2.6, 7.9, 44]}, "c": {"300 K": [0.011, 0.086, 0.27, 8.6], "600 K": [0.13, 0.075, 0.29, 9.0], "900 K": [1.0, 0.81, 0.56, 10]}}, "undoped_seebeck_coefficient_microvolt_per_K": {"300 K": 51, "600 K": 116, "900 K": 139}, "undoped_seebeck_coefficient_with_scattering_by_density_of_states_microvolt_per_K": {"300 K": -518, "600 K": -244, "900 K": -145}, "undoped_seebeck_coefficient_by_axis_microvolt_per_K": {"a": {"300 K": -84, "600 K": 24, "900 K": 70}, "c": {"300 K": 750, "600 K": 564, "900 K": 449}}, "undoped_conductivity_over_relaxation_time_1e18_per_ohm_m_s": {"300 K": 0.0026, "600 K": 0.31, "900 K": 2.0}, "undoped_conductivity_over_relaxation_time_by_axis_1e18_per_ohm_m_s": {"a": {"300 K": 0.0032, "600 K": 0.39, "900 K": 2.4}, "c": {"300 K": 0.0012, "600 K": 0.16, "900 K": 1.1}}, "undoped_carriers_of_each_sign_per_cm3": {"300 K": 1.4e+16, "600 K": 2e+18, "900 K": 1.5e+19}, "fermi_level_above_the_conduction_band_bottom_eV": {"300 K": [-0.05, 0.02, 0.12, 0.4], "600 K": [-0.12, -0.05, 0.1, 0.38], "900 K": [-0.11, -0.09, 0.06, 0.37]}, "conductivity_mass_in_electron_masses": {"300 K": [0.29, 0.31, 0.4, 0.86], "600 K": [0.39, 0.39, 0.46, 0.86], "900 K": [0.49, 0.49, 0.54, 0.86]}, "seebeck_mass_in_electron_masses": {"300 K": [0.49, 0.55, 0.66, 1.2], "600 K": [0.61, 0.62, 0.64, 1.1], "900 K": [0.67, 0.67, 0.7, 1.1]}, "highest_power_factor_over_relaxation_time_1e10_W_per_m_K2_s": {"300 K": 6.4, "600 K": 13, "900 K": 29}, "doping_at_that_power_factor_per_cm3": {"300 K": 5e+19, "600 K": 9e+19, "900 K": 1e+21}, "seebeck_coefficient_at_that_power_factor_microvolt_per_K": {"300 K": -129, "600 K": -157, "900 K": -95}, "with_a_coefficient_of_at_least_100_microvolt_per_K": {"highest_power_factor_over_relaxation_time_1e10_W_per_m_K2_s": {"900 K": 27}, "doping_at_that_power_factor_per_cm3": {"900 K": 8e+20}, "seebeck_coefficient_at_that_power_factor_microvolt_per_K": {"900 K": -100}}, "gap_of_these_bands_eV": 0.37}, "ground_state": {"method": "r²SCAN", "program": "dft", "energy_above_hull_meV_per_atom": 10, "magnetic_order": "none"}, "notes_on_the_results": {"notes": ["The undoped crystal's own electrons and holes change the coefficient by 10 μV/K or more up to 10¹⁹ per cm³ at 600 K and up to 10²⁰ at 900 K, and the second set's often at heavier doping and lower temperature too. Those values, of which some even have their sign reversed, hang on the gap, and on giving electrons and holes the same relaxation time. r²SCAN usually makes a gap too narrow. HSE06 gives these bands a gap of 0.67 eV.", "The bands have a gap of 0.37 eV, against a gap of 0.78 eV without spin–orbit coupling.", "Within 0.3 eV of their bottom, the conduction bands have minima at Γ (one valley) and at the zone-boundary point k = (0, 0, 1.5) (one valley, 0.07 eV higher). Here k is in the reciprocal axes of the conventional cell. Valleys with a barrier of under 15 meV between them count as one.", "The undoped values hang on the gap, and the coefficient above all on the assumption that electrons and holes have the same relaxation time. At 300, 600 and 900 K the two sets disagree even in its sign, so the bands alone don't settle it. At 300 K they hold only for a perfect crystal, since a real one's defects can outnumber so few carriers.", "The values without an axis are for grains of all orientations side by side. It can conduct under 5% as well along c as it does at best, so the coefficient there is of little use, and a few carriers of the other sign can set it.", "The highest power factor is sought among the dopings of 10¹⁷ to 10²¹ per cm³ that give the coefficient the carriers' own sign, and leave the Fermi level within 0.5 eV of the gap. At 900 K it is still rising at one of those limits. At 900 K its coefficient is under 100 μV/K in size, so the carriers' own conduction of heat would leave a poor thermoelectric.", "The remaining notes are on the crystal's structure and ground state.", "The crystal lies 10 meV per atom above another structure of this formula, one from our own calculations in space group P3_121."]}, "run_times": {"this_property": ["r²SCAN+SOC single point with band energies (4 atoms, 196 k-points, bands at 58 k-points): 15 s on 4 vCPUs (AMD EPYC).", "r²SCAN+SOC single point with band energies, 3 runs (4 atoms, 196 k-points): from 9 s (bands at 205 k-points) to 18 s (bands at 265 k-points) on 16 vCPUs (AMD EPYC), summing to 40 s.", "BoltzTraP2, band interpolation and Boltzmann transport (4 atoms, 3 bands, 626 irreducible k-points): 36 s on 4 vCPUs (Intel Xeon).", "BoltzTraP2, band interpolation and search for valleys (4 atoms, 3 bands, 626 irreducible k-points): 32 s on 4 vCPUs (Intel Xeon).", "Together these used 16 vCPU-minutes."]}}